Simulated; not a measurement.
{"formula": "YRuSi2", "space_group": "Pnma", "property": "plasma frequency and Fermi velocity", "method": {"name": "r²SCAN", "program": "The DFT code and BoltzTraP2 26.3.1", "known_error": "In our tests on 28 metals, its plasma frequencies missed the measured ones by 13% in the median and were mostly too high, most of all in the magnets Fe and FeSn, at 1.7 and 2.6 times the measured."}, "notes": ["BoltzTraP2 interpolated the bands from 900 irreducible k-points. The sums over the Fermi surface are at 300 K, without spin–orbit coupling. The plasma frequency is Drude's, unscreened. All electrons are taken to have one mean free path λ, which isn't calculated. Correlations that make electrons heavier are left out."], "values": {"plasma_frequency_eV": 2.72, "rms_fermi_velocity_1e5_m_per_s": 3.5, "resistivity_times_mean_free_path_1e-16_ohm_m2": 24.9, "lowest_plasma_frequency_eV": 1.92, "highest_plasma_frequency_eV": 3.28, "resistivity_times_mean_free_path_along_best_axis_1e-16_ohm_m2": 17.0, "resistivity_times_mean_free_path_along_worst_axis_1e-16_ohm_m2": 47.2}, "structure": {"cell": {"a": 7.013, "b": 3.978, "c": 9.952}, "sites": [["Y", "4c", 0.1491, 0.25, 0.1246], ["Ru", "4c", 0.4869, 0.25, 0.8883], ["Si", "4c", 0.1525, 0.25, 0.8166], ["Si", "4c", 0.194, 0.25, 0.425]], "relaxed_in": "r²SCAN", "starting_structure": "a calculated one from the Alexandria database"}, "ground_state": {"method": "r²SCAN", "program": "dft", "energy_above_hull_meV_per_atom": 31, "magnetic_order": "none"}, "notes_on_the_results": {"notes": ["The plasma frequency is 3.28 eV along a, 2.80 along b and 1.92 along c, with a root mean square of 2.72. On their own k-mesh, these sums have 0.40 states per eV and atom at the Fermi level.", "The resistivity times λ is 17.0 × 10⁻¹⁶ Ω m² along a, 24.7 along b and 47.2 along c, with a harmonic mean of 24.9.", "The remaining notes are on the crystal's structure and ground state.", "The crystal lies 31 meV per atom above another structure of this formula, one built by analogy with a form of CeRuSi₂, in space group P2_1/m."]}, "run_times": {"this_property": ["r²SCAN single point with band energies, 7 runs (16 atoms, 168 k-points): from 13 s to 37 s (both of those: bands at 320 k-points) on 16 vCPUs, summing to 2.9 min.", "BoltzTraP2, band interpolation and Boltzmann transport, 4 runs (16 atoms): from 2 s (8 bands, 60 irreducible k-points) to 7 s (8 bands, 900 irreducible k-points) on 4 vCPUs (AMD EPYC), summing to 15 s.", "Together these used 47 vCPU-minutes."]}}